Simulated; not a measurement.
{"formula": "BaAgRu2O8", "space_group": "C2/m", "property": "band gap", "method": {"name": "HSE06, without phonons or spin–orbit coupling", "program": "dft", "known_error": "In our tests HSE06 and r²SCAN disagreed on which magnets are half-metals, as on Co₂MnSi and Co₂FeSi, and we have no test of one spin's gap against measurement."}, "notes": ["HSE06 exaggerates a metal's splitting of the spins, and can make a half-metal of one that really has no such gap, or no moments.", "The calculation keeps the crystal's symmetry, so it could miss a gap that needs orbitals or charges to order, or atoms to pair.", "Spin–orbit coupling, which is left out, can open a gap in a partly filled 4d or 5d shell.", "An atomic sphere holds only a third to three quarters of a 4d or 5d ion's spin.", "The remaining notes are on the crystal's structure and ground state.", "Without a U, r²SCAN can turn an insulating oxide or halide with moments into a metal.", "r²SCAN can give a metal moments that are too large, or that the real one lacks, and can choose the wrong order."], "caution": "The crystal's structure or ground state is in some doubt; see the notes after the results.", "values": {"band_gap_eV": 0.0, "gap_of_one_spin_eV": 2.21, "sizes_of_the_largest_moments_within_atomic_spheres_μB": {"Ru": 0.63, "O": 0.18}}, "structure": {"cell": {"a": 8.327, "b": 6.044, "c": 8.076, "beta": 95.94}, "sites": [["Ag", "2a", 0, 0, 0], ["Ba", "2c", 0, 0, 0.5], ["Ru", "4i", 0.3987, 0, 0.2266], ["O", "4i", 0.2656, 0, 0.0459], ["O", "4i", 0.3106, 0, 0.4162], ["O", "8j", -0.0123, 0.2545, 0.7739]], "relaxed_in": "r²SCAN", "starting_structure": "a calculated one from the Alexandria database"}, "ground_state": {"method": "r²SCAN", "program": "dft", "energy_above_hull_meV_per_atom": 92, "band_gap_eV": 0.0, "magnetic_order": "ferromagnetic", "kind_of_order_is_decided_in_this_method": false}, "notes_on_the_results": {"notes": ["The bands touch, cross or nearly do, so any gap is under 0.05 eV.", "The band edges aren't followed once the gap has closed, so how far the bands overlap or have crossed is unknown.", "It is a half-metal in HSE06: the minority spin has a gap of 2.21 eV, with the Fermi level about 1.0 eV above the gap's lower edge.", "In r²SCAN it is a half-metal too.", "The remaining notes are on the crystal's structure and ground state.", "The magnetic order is undecided, since the lowest states are too close to rank with confidence.", "The ground state leaves out spin–orbit coupling, which is strong on Ru, and can change or remove the moments, and with them the order and any gap."]}, "run_times": {"this_property": ["HSE06 single point with band energies, 2 runs (12 atoms, 108 k-points, bands at 12 k-points, spin-polarised): 8.3 to 8.9 min each on 16 vCPUs (AMD EPYC).", "PBEsol+U single point, 4 runs (12 atoms, 16 k-points, spin-polarised): 6 to 9 s each on 4 vCPUs (AMD EPYC), summing to 29 s.", "PBEsol+U search for the lowest filling of the orbitals (12 atoms, 16 k-points, spin-polarised, light settings): 96 s on 4 vCPUs (AMD EPYC).", "Together these used 4.7 vCPU-hours."]}}